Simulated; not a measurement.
{"formula": "CaMgSiO4", "space_group": "Pnma", "property": "orbital make-up of the electronic states", "method": {"name": "r²SCAN, with Löwdin's projections of the states", "program": "our DFT code", "known_error": "In our tests on 61 crystals, our DFT code and VASP agreed within 0.05 eV on a centre and 1 point on a share nine times in ten, but another choice of orbitals often changes a share by 10 to 60% of itself, and typically moves a centre by 0.1 eV, or by 0.3 for an early metal's d and 0.7 for a metal's p."}, "notes": ["Our DFT code projects the states on free atoms' orbitals, made orthogonal by Löwdin's method, and our own script averages over energy, so counts and shares are approximate.", "A shell's centre is the mean energy of the middle 80% of its filled states, over all its element's atoms, and its marks are the means around their 10% and 90% points. Its count includes its share of the bonds, so a formally empty shell has one too.", "What a shell has below the lowest energy that is counted, as in the 2s bands of N, O and F, is left out, so its count can be short.", "Energies are from the valence-band top, and states are counted down to −12 eV. A shell may have gaps between its marks, so its centre is a mean and needn't be a level. Weight in a distant band can pull a mark far out, and the centre too.", "The shares of the highest filled and the lowest empty state are means over any states that are degenerate with them. Those within 0.3 eV can differ, since a flatter band nearby can outweigh that state.", "The empty d shell of Ca is projected on for the shares, and not for the counts.", "The d shell of Ca is wide enough to take in part of the neighbours' states, so its weight in the filled states can be too high.", "The remaining notes are on the crystal's structure and ground state.", "The gap in r²SCAN is typically 20 to 30% too narrow, by our tests."], "caution": "Some of these results are doubtful; see the notes after them.", "structure": {"cell": {"a": 11.091, "b": 6.366, "c": 4.815}, "sites": [["Ca", "4c", 0.2236, 0.25, 0.4777], ["Mg", "4a", 0, 0, 0], ["Si", "4c", 0.4194, 0.25, 0.911], ["O", "4c", 0.0518, 0.25, 0.7476], ["O", "4c", 0.4232, 0.25, 0.2469], ["O", "8d", 0.1469, 0.5448, 0.2723]], "relaxed_in": "r²SCAN", "starting_structure": "a measured one from the Crystallography Open Database"}, "values": {"filled_shells": {"Si 3p": {"electrons_per_atom": 0.9, "centre_eV": -3.42, "lower_mark_eV": -4.1, "upper_mark_eV": -2.2}, "O 2p": {"electrons_per_atom": 5.3, "centre_eV": -1.84, "lower_mark_eV": -4.2, "upper_mark_eV": -0.3}}, "shares_within_0.3_eV_of_the_valence_band_top_percent": {"O 2p": 96, "Ca 3d": 2, "the rest": 2}, "shares_within_0.3_eV_of_the_conduction_band_bottom_percent": {"Ca 3d": 7, "O 2p": 3, "Si 3p": 2, "the rest": 88}, "shares_of_the_highest_filled_state_percent": {"O 2p": 98, "the rest": 1}, "shares_of_the_lowest_empty_state_percent": {"Ca 3d": 6, "Si 3p": 1, "O 2p": 1, "the rest": 91}}, "ground_state": {"method": "r²SCAN", "program": "our DFT code", "energy_above_hull_meV_per_atom": 0, "magnetic_order": "none"}, "notes_on_the_results": {"notes": ["The rest of the states lies in shells that aren't named, such as most elements' outer s, or in no orbital, as between the atoms. At the conduction-band bottom it is so large that the named shells are a poor description. Most metals' empty p shells aren't projected on, so their neighbours' counts and shares take in part of that weight.", "The remaining notes are on the crystal's structure and ground state.", "Learned potentials relaxed some other structures of this formula and put them higher, and DFT didn't calculate them, so one may still be lower."]}, "run_times": {"this_property": ["Our DFT code, r²SCAN single point with density of states, 2 runs (28 atoms, 60 k-points, 540-point k-mesh for the density of states): 29 to 30 s each on 16 vCPUs (AMD EPYC).", "Of these, the runs added for the analysis of the shells (methods run: r²SCAN) used 8.0 vCPU-minutes.", "Of these, the runs added for the analysis of the band edges (methods run: r²SCAN) used 7.7 vCPU-minutes.", "A calculation may also rest on runs that weren't added for it."]}}